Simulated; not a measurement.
{"formula": "Ca2RhN2", "space_group": "I4/mmm", "property": "altermagnetism and spin splitting", "method": {"name": "r²SCAN", "program": "dft", "known_error": "Its classing of a given order agreed with a second analysis for all 137 antiferromagnets in our tests, so it is as sure as the calculated order and structure."}, "notes": ["The remaining notes are on the crystal's structure and ground state.", "r²SCAN can give a metal moments that are too large, or that the real one lacks, and can choose the wrong order."], "caution": "The crystal's structure or ground state is in some doubt; see the notes after the results.", "values": {"is_altermagnet": false, "largest_spin_moment_within_a_sphere_μB": 0.43}, "structure": {"cell": {"a": 3.581, "c": 12.352}, "sites": [["Ca", "4e", 0, 0, 0.3491], ["Rh", "2a", 0, 0, 0], ["N", "4e", 0, 0, 0.1507]], "relaxed_in": "r²SCAN", "starting_structure": "a calculated one, made by putting other elements into a structure from the Materials Project or the Crystallography Open Database and relaxing it with the learned potential PET-OMat"}, "ground_state": {"method": "r²SCAN", "program": "dft", "energy_above_hull_meV_per_atom": 55, "magnetic_order": "antiferromagnetic"}, "notes_on_the_results": {"notes": ["In the calculated order, spins are parallel out to 5.06 Å, and opposed in all of the Rh–Rh pairs at 6.67 Å and in none at 7.16 Å. The real crystal's pattern can be another.", "It isn't an altermagnet, since a translation takes one spin's atoms to the other's, which makes the two spins' bands the same at every k-point. None of the orders that were searched is one.", "The remaining notes are on the crystal's structure and ground state.", "The Rh ions lie on a symmetry axis and, by a rough count from the net moment, may have their d level partly filled. Uniform strains that split it led to no clearly lower state, but no run started from a Jahn–Teller distortion that alternates from ion to ion. So r²SCAN could have missed a gap that needs such a distortion, or an order of the orbitals or charges.", "The ground state leaves out spin–orbit coupling, which is strong on Rh, and can change or remove the moments, and with them the order and any gap."]}}